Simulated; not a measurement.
{"formula": "Ba3GaSn2O9", "space_group": "P-3m1", "property": "magnetic moments under pressure", "method": {"name": "r²SCAN, from cells of slightly less and more volume with the shape and atoms relaxed, at 0 K", "program": "dft", "known_error": "In our tests of r²SCAN on three strongly magnetic metals, the net moment's fall with pressure was within 12% of the measured one in two of them, but three times too small in YFe₂, and in 29 crystals whose d ln m/d ln V was 1 or more, another meta-GGA found no magnetic order in half, and typically differed by a factor of two in the rest."}, "notes": ["The values leave out spin–orbit coupling.", "The remaining notes are on the crystal's structure and ground state.", "r²SCAN can give a metal moments that are too large, or that the real one lacks, and can choose the wrong order."], "caution": "The crystal's structure or ground state is in some doubt; see the notes after the results.", "values": {"log_moment_slope_with_log_volume": 0.29, "hydrostatic_bulk_modulus_GPa": 151}, "structure": {"cell": {"a": 5.784, "c": 7.102}, "sites": [["Ba", "1a", 0, 0, 0], ["Ba", "2d", "1/3", "2/3", 0.3375], ["Ga", "1b", 0, 0, 0.5], ["Sn", "2d", "1/3", "2/3", 0.8294], ["O", "3e", 0.5, 0, 0], ["O", "6i", 0.1639, 0.8361, 0.6633]], "relaxed_in": "r²SCAN", "starting_structure": "a calculated one from the Alexandria database"}, "ground_state": {"method": "r²SCAN", "program": "dft", "energy_above_hull_meV_per_atom": 78, "magnetic_order": "ferromagnetic", "kind_of_order_is_decided_in_this_method": false}, "notes_on_the_results": {"notes": ["With 2% less and more volume (steps of 0.02 in ln V), and the shape and atoms relaxed, in the same magnetic order, the pressure changes by +3.17 and −2.89 GPa, which is a bulk modulus of 151 GPa. Each 1% of volume changes a by 0.34% and c by 0.33%.", "The integral of the spin density's size, which is 0.08 μB per atom, changes by −0.58% when squeezed and by +0.57% when stretched, so d ln m/d ln V is 0.29. The net moment doesn't change.", "The remaining notes are on the crystal's structure and ground state.", "The magnetic order is undecided, since a rougher run with opposed spins, which are slight within the atomic spheres, ended near or below parallel spins and wasn't followed up.", "The ground state's Fermi level lies about 0.2 eV below a gap of about 1.9 eV, with 1 hole between them for every 15 atoms. The crystal's carriers and moments are those of holes in its anions' p bands. A functional without exact exchange spreads such holes too far, and so can a hybrid on the same symmetric structure. A real crystal would probably trap them, on single anions or in bonds between two, and not be a magnetic metal."]}, "run_times": {"this_property": ["r²SCAN relaxation in a fixed cell, 5 runs (15 atoms, 525 k-points, spin-polarised): from 24 s (2 steps) to 52 s (4 steps) on 16 vCPUs (Intel Xeon), summing to 3.0 min."]}}